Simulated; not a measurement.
{"material": "amorphous Ge₀.₉Al₀.₁O₁.₆₇N₀.₁₉ on Si", "family": "amorphous insulators on silicon, germanium and other cubic channels", "design": {"channel": "Si", "host": "Ge", "guest": "Al", "share": 0.1, "nitrogen": 0.1}, "what": "one periodic stack of amorphous Ge₀.₉Al₀.₁O₁.₆₇N₀.₁₉ and Si(001), with two interfaces", "formula": "Al4Ge40N10O87Si88", "method": "A stack is periodic, with two abrupt interfaces on Si(001), and has no native oxide, interlayer, hydrogen or fixed charge. The insulator has just enough extra anions to take the electrons of the faces' cut bonds. The insulator was melted and quenched between the faces by the learned potential PET-MAD, with every mass set to 25 u, under restraints that keep the channel whole, its back bonds free of anions, the anions apart and the film unpolarised. Then r²SCAN relaxed it for up to about eight steps at one k-point, with the channel's inner planes held, and lined up the two sides by the potentials at their atoms. The insulator's edges are medians over 6 cells of the glass alone, which PET-MAD quenched and r²SCAN relaxed. They are from PBE0 with 1/ε∞ of exact exchange, in one snapshot of PET-MAD's zero-point and 300 K vibrations. The channel's edges are HSE06's at r²SCAN's lattice, with the valence edge raised as spin–orbit coupling raises r²SCAN's. The code is our DFT code, but for the channel's lattice and spin–orbit shift and the glass's ε∞, which are VASP's.", "check_against_measurements": {"summary": "This method failed its check, against internal photoemission from one group on 12 channels and photoemission from seven groups on silicon. Between channels, a change in the insulator's conduction edge over the channel's valence edge was 0.68 eV off (root mean square), where 0.5 was allowed and predicting no change gives 0.70. A change of insulator was 0.69 eV off for electrons, against 0.64, and 0.87 for holes, against 0.92. Without silica, both were about twice as far off as predicting no change. Against internal photoemission, the conduction edges of insulators other than silica lay 0.5 eV too low on silicon, on average, and 0.5 eV too high on germanium. Barriers for holes were 0.7 eV too high on average, and Al₂O₃'s and HfO₂'s on silicon 0.9 to 2.3 eV too high. Nine of the alloy channels weren't compared, SiGe among them. The channel's gap, which the barrier for electrons subtracts, is unchecked, as are the density, the permittivity and the bonds.", "properties": {}}, "caveats": ["The potential feels no long-range field, and it sets where the ions near the interface end up, and so the interface's dipole. Melting eight pairs again in r²SCAN moved their mean barriers by up to 0.7 eV, and the standard errors leave that out.", "A stack has a gap if r²SCAN gives it over 0.3 eV at its one k-point. The others are averaged in, and the mean is unsound if they are the majority.", "By our own rule, a cell is partly crystallised if its cations' strongest Bragg peak is over half a perfect crystal's. Glassy ones have 0.15 to 0.4 of it, and some lie between.", "The hybrid's gaps of these glasses can miss those of real films by about 2 eV either way. Silica's is 9.9 eV against a measured 8.9 (Afanas'ev and Stesmans, 2000)."], "this_stack": {"electron_barrier_ev": null, "hole_barrier_ev": null, "r2scan_gap_at_one_k_point_ev": 0.091}, "mean_of_all_stacks": {"electron_barrier_ev": null, "hole_barrier_ev": null, "percent_with_a_gap": 10.0}, "partly_crystallised": false, "strongest_bragg_peak_of_the_cations": 0.26, "mean_atom_of_the_channel_faces": {"bonds_to_insulator_anions": 2.125, "bonds_to_insulator_cations": 0.0, "bonds_along_the_face": 0.0, "share_with_under_four_bonds": 0.0}, "largest_force_left_ev_angstrom": 0.157, "quench_ps": 13.8, "structure_from_learned_potential": {"lattice_angstrom": [[10.88, 0.0, 0.0], [0.0, 10.88, 0.0], [0.0, 0.0, 33.224]], "sites_fractional": [["Si", 0.9649, 0.9686, 0.4132], ["Si", 0.2506, 0.2821, 0.4115], ["Si", 0.9868, 0.4691, 0.408], ["Si", 0.2841, 0.8113, 0.4162], ["Si", 0.4771, 0.0343, 0.4146], ["Si", 0.7726, 0.2682, 0.4063], ["Si", 0.4856, 0.4614, 0.4106], ["Si", 0.8138, 0.738, 0.4241], ["Si", 0.1267, 0.3788, 0.3648], ["Si", 0.357, 0.1356, 0.3681], ["Si", 0.1238, 0.8787, 0.3708], ["Si", 0.382, 0.6372, 0.3789], ["Si", 0.6239, 0.3691, 0.3657], ["Si", 0.8829, 0.1226, 0.3699], ["Si", 0.6084, 0.9176, 0.3688], ["Si", 0.8863, 0.624, 0.37], ["Si", 0.0018, 0.2482, 0.3271], ["Si", 0.244, 0.0, 0.3276], ["Si", 0.0061, 0.75, 0.3283], ["Si", 0.258, 0.513, 0.3301], ["Si", 0.4953, 0.2469, 0.3266], ["Si", 0.7541, 0.0076, 0.3275], ["Si", 0.5037, 0.7561, 0.3324], ["Si", 0.7511, 0.5035, 0.3285], ["Si", 0.125, 0.125, 0.2865], ["Si", 0.375, 0.375, 0.2865], ["Si", 0.125, 0.625, 0.2865], ["Si", 0.375, 0.875, 0.2865], ["Si", 0.625, 0.125, 0.2865], ["Si", 0.875, 0.375, 0.2865], ["Si", 0.625, 0.625, 0.2865], ["Si", 0.875, 0.875, 0.2865], ["Si", 0.0, 0.0, 0.2456], ["Si", 0.25, 0.25, 0.2456], ["Si", 0.0, 0.5, 0.2456], ["Si", 0.25, 0.75, 0.2456], ["Si", 0.5, 0.0, 0.2456], ["Si", 0.75, 0.25, 0.2456], ["Si", 0.5, 0.5, 0.2456], ["Si", 0.75, 0.75, 0.2456], ["Si", 0.125, 0.375, 0.2047], ["Si", 0.375, 0.125, 0.2047], ["Si", 0.125, 0.875, 0.2047], ["Si", 0.375, 0.625, 0.2047], ["Si", 0.625, 0.375, 0.2047], ["Si", 0.875, 0.125, 0.2047], ["Si", 0.625, 0.875, 0.2047], ["Si", 0.875, 0.625, 0.2047], ["Si", 0.0, 0.25, 0.1637], ["Si", 0.25, 0.0, 0.1637], ["Si", 0.0, 0.75, 0.1637], ["Si", 0.25, 0.5, 0.1637], ["Si", 0.5, 0.25, 0.1637], ["Si", 0.75, 0.0, 0.1637], ["Si", 0.5, 0.75, 0.1637], ["Si", 0.75, 0.5, 0.1637], ["Si", 0.125, 0.125, 0.1228], ["Si", 0.375, 0.375, 0.1228], ["Si", 0.125, 0.625, 0.1228], ["Si", 0.375, 0.875, 0.1228], ["Si", 0.625, 0.125, 0.1228], ["Si", 0.875, 0.375, 0.1228], ["Si", 0.625, 0.625, 0.1228], ["Si", 0.875, 0.875, 0.1228], ["Si", 0.0, 0.0005, 0.0834], ["Si", 0.248, 0.2527, 0.0824], ["Si", 0.9965, 0.5041, 0.0796], ["Si", 0.2518, 0.7473, 0.0826], ["Si", 0.501, 0.0005, 0.0798], ["Si", 0.7467, 0.2498, 0.0806], ["Si", 0.5045, 0.4936, 0.083], ["Si", 0.7509, 0.7469, 0.081], ["Si", 0.1229, 0.3753, 0.0405], ["Si", 0.3726, 0.1302, 0.0411], ["Si", 0.127, 0.8751, 0.0439], ["Si", 0.3751, 0.6152, 0.0446], ["Si", 0.6195, 0.3687, 0.0384], ["Si", 0.8889, 0.1368, 0.0441], ["Si", 0.6215, 0.8647, 0.0396], ["Si", 0.8709, 0.626, 0.0357], ["Si", 0.0252, 0.2282, 0.9989], ["Si", 0.2279, 0.0194, 0.0043], ["Si", 0.9753, 0.794, 0.0022], ["Si", 0.2664, 0.4873, 0.0012], ["Si", 0.4648, 0.2732, 0.9967], ["Si", 0.7418, 0.9219, 0.9842], ["Si", 0.515, 0.7113, 0.0027], ["Si", 0.7224, 0.5061, 0.9958], ["Ge", 0.7631, 0.9321, 0.5456], ["Ge", 0.0472, 0.6284, 0.8045], ["O", 0.6152, 0.6082, 0.9884], ["O", 0.086, 0.0225, 0.8099], ["Ge", 0.1816, 0.4812, 0.8687], ["Ge", 0.4853, 0.4301, 0.6466], ["O", 0.0202, 0.6225, 0.5232], ["O", 0.9764, 0.2367, 0.7894], ["O", 0.6939, 0.7677, 0.8048], ["Ge", 0.9608, 0.1692, 0.5472], ["O", 0.167, 0.7298, 0.8194], ["O", 0.4866, 0.4776, 0.5457], ["O", 0.2563, 0.843, 0.6037], ["O", 0.1217, 0.8658, 0.5314], ["O", 0.8163, 0.6187, 0.9055], ["O", 0.3805, 0.8745, 0.5269], ["Ge", 0.5815, 0.0904, 0.9286], ["Ge", 0.1446, 0.9384, 0.4834], ["O", 0.6066, 0.4295, 0.6826], ["O", 0.5065, 0.6737, 0.4926], ["O", 0.5007, 0.141, 0.4498], ["O", 0.2593, 0.7737, 0.9067], ["O", 0.9729, 0.019, 0.6443], ["Ge", 0.1391, 0.6801, 0.9327], ["Ge", 0.2064, 0.1496, 0.6872], ["O", 0.5052, 0.3143, 0.61], ["Ge", 0.4358, 0.9716, 0.8573], ["Ge", 0.083, 0.9147, 0.6633], ["O", 0.6936, 0.7403, 0.6383], ["O", 0.8713, 0.3769, 0.4152], ["O", 0.7439, 0.8132, 0.9506], ["O", 0.1025, 0.1692, 0.7282], ["O", 0.5432, 0.0361, 0.8245], ["Ge", 0.4279, 0.5995, 0.5734], ["Ge", 0.2539, 0.8061, 0.5527], ["O", 0.1726, 0.3568, 0.8985], ["O", 0.6763, 0.4532, 0.8656], ["O", 0.1806, 0.2662, 0.4549], ["N", 0.8807, 0.5835, 0.6745], ["O", 0.4086, 0.8168, 0.841], ["N", 0.273, 0.6394, 0.5563], ["Ge", 0.4785, 0.3196, 0.5571], ["Ge", 0.1276, 0.5528, 0.5534], ["O", 0.6796, 0.6786, 0.4355], ["Ge", 0.2876, 0.722, 0.854], ["O", 0.0903, 0.5997, 0.8901], ["O", 0.8566, 0.055, 0.5331], ["O", 0.3409, 0.2059, 0.7105], ["O", 0.2765, 0.9537, 0.9647], ["Al", 0.0272, 0.2832, 0.9066], ["O", 0.8315, 0.8833, 0.4121], ["O", 0.7504, 0.4312, 0.9536], ["Ge", 0.3389, 0.3637, 0.7228], ["Ge", 0.1156, 0.3259, 0.7862], ["O", 0.674, 0.9494, 0.5876], ["O", 0.9104, 0.2299, 0.5942], ["Ge", 0.5891, 0.4996, 0.7309], ["O", 0.5888, 0.2552, 0.5242], ["O", 0.5285, 0.7365, 0.5711], ["O", 0.2081, 0.5779, 0.966], ["O", 0.7516, 0.5759, 0.5115], ["Ge", 0.6313, 0.5815, 0.4761], ["O", 0.7273, 0.2259, 0.4512], ["O", 0.4617, 0.5734, 0.624], ["O", 0.4798, 0.9078, 0.6409], ["N", 0.624, 0.6581, 0.7208], ["O", 0.4497, 0.7594, 0.9629], ["Ge", 0.7151, 0.9949, 0.7043], ["Ge", 0.6677, 0.789, 0.7543], ["O", 0.6968, 0.0494, 0.9636], ["O", 0.044, 0.7767, 0.6393], ["O", 0.1593, 0.4159, 0.5284], ["O", 0.5054, 0.2091, 0.9544], ["Ge", 0.9545, 0.806, 0.7405], ["N", 0.5631, 0.4392, 0.4573], ["O", 0.2165, 0.2505, 0.8192], ["Ge", 0.979, 0.1813, 0.6389], ["N", 0.233, 0.9954, 0.6674], ["O", 0.0616, 0.8955, 0.7159], ["O", 0.3533, 0.0734, 0.587], ["O", 0.694, 0.4814, 0.7737], ["O", 0.2902, 0.0381, 0.8607], ["O", 0.8861, 0.9201, 0.9998], ["O", 0.6708, 0.2485, 0.8072], ["Ge", 0.0849, 0.3579, 0.4856], ["N", 0.8032, 0.8181, 0.7168], ["O", 0.9094, 0.3709, 0.884], ["O", 0.1261, 0.121, 0.9908], ["Ge", 0.6844, 0.401, 0.8176], ["Ge", 0.1605, 0.1172, 0.845], ["Al", 0.8374, 0.7884, 0.828], ["Ge", 0.7969, 0.463, 0.9038], ["O", 0.32, 0.5624, 0.8596], ["O", 0.8882, 0.2379, 0.6793], ["O", 0.0429, 0.4809, 0.4539], ["O", 0.6483, 0.8977, 0.5072], ["O", 0.9628, 0.3925, 0.7404], ["O", 0.9634, 0.2718, 0.5064], ["N", 0.0065, 0.7612, 0.9512], ["O", 0.0476, 0.5358, 0.599], ["Ge", 0.5229, 0.8079, 0.5206], ["Ge", 0.7511, 0.6873, 0.6824], ["O", 0.3658, 0.3836, 0.9849], ["O", 0.8655, 0.0886, 0.7462], ["O", 0.0558, 0.1443, 0.8826], ["O", 0.1098, 0.1291, 0.5635], ["O", 0.3492, 0.4277, 0.6749], ["Ge", 0.0218, 0.6177, 0.6429], ["Ge", 0.9889, 0.5306, 0.7142], ["O", 0.9201, 0.876, 0.7884], ["O", 0.8472, 0.7943, 0.5485], ["O", 0.3669, 0.3732, 0.4194], ["O", 0.2521, 0.0562, 0.4984], ["Ge", 0.9481, 0.226, 0.7286], ["Al", 0.3757, 0.8699, 0.9365], ["Ge", 0.3394, 0.9633, 0.6256], ["O", 0.2069, 0.4026, 0.7502], ["O", 0.6599, 0.1652, 0.889], ["Ge", 0.935, 0.0522, 0.7946], ["O", 0.9851, 0.2833, 0.9568], ["O", 0.102, 0.4718, 0.819], ["O", 0.863, 0.8502, 0.8756], ["O", 0.3946, 0.9131, 0.4268], ["Ge", 0.8777, 0.681, 0.5129], ["O", 0.6092, 0.9354, 0.7426], ["O", 0.4592, 0.427, 0.7522], ["Ge", 0.5861, 0.2687, 0.4715], ["Ge", 0.674, 0.1182, 0.839], ["O", 0.2152, 0.8047, 0.4596], ["O", 0.1124, 0.5406, 0.6798], ["Ge", 0.8636, 0.7639, 0.9187], ["O", 0.9011, 0.7263, 0.4635], ["Al", 0.5942, 0.8355, 0.6133], ["O", 0.3388, 0.2642, 0.5397], ["N", 0.4877, 0.9662, 0.9091], ["N", 0.0128, 0.6511, 0.7519], ["Ge", 0.2626, 0.1232, 0.5459], ["N", 0.0204, 0.0015, 0.4579], ["O", 0.8157, 0.0512, 0.8303], ["O", 0.9109, 0.6451, 0.8288], ["O", 0.131, 0.2344, 0.6487]]}, "structure_after_r2scan": {"lattice_angstrom": [[10.88, 0.0, 0.0], [0.0, 10.88, 0.0], [0.0, 0.0, 33.224]], "sites_fractional": [["Si", 0.9674, 0.9655, 0.412], ["Si", 0.2511, 0.2782, 0.4101], ["Si", 0.9874, 0.4665, 0.4066], ["Si", 0.2848, 0.8053, 0.4147], ["Si", 0.4773, 0.0289, 0.4134], ["Si", 0.7743, 0.2672, 0.4048], ["Si", 0.485, 0.4562, 0.4098], ["Si", 0.8181, 0.7321, 0.4224], ["Si", 0.1281, 0.3769, 0.3636], ["Si", 0.3586, 0.1329, 0.3668], ["Si", 0.1254, 0.8762, 0.3705], ["Si", 0.385, 0.6348, 0.379], ["Si", 0.6238, 0.3671, 0.365], ["Si", 0.885, 0.1213, 0.3696], ["Si", 0.6135, 0.9132, 0.3693], ["Si", 0.8885, 0.6208, 0.3678], ["Si", 0.0012, 0.2475, 0.3265], ["Si", 0.2437, 0.9983, 0.3271], ["Si", 0.0072, 0.7507, 0.3276], ["Si", 0.2597, 0.5127, 0.3298], ["Si", 0.4957, 0.2463, 0.3259], ["Si", 0.7552, 0.0073, 0.3276], ["Si", 0.5048, 0.7555, 0.3322], ["Si", 0.7506, 0.5016, 0.3279], ["Si", 0.125, 0.125, 0.2865], ["Si", 0.375, 0.375, 0.2865], ["Si", 0.125, 0.625, 0.2865], ["Si", 0.375, 0.875, 0.2865], ["Si", 0.625, 0.125, 0.2865], ["Si", 0.875, 0.375, 0.2865], ["Si", 0.625, 0.625, 0.2865], ["Si", 0.875, 0.875, 0.2865], ["Si", 0.0, 0.0, 0.2456], ["Si", 0.25, 0.25, 0.2456], ["Si", 0.0, 0.5, 0.2456], ["Si", 0.25, 0.75, 0.2456], ["Si", 0.5, 0.0, 0.2456], ["Si", 0.75, 0.25, 0.2456], ["Si", 0.5, 0.5, 0.2456], ["Si", 0.75, 0.75, 0.2456], ["Si", 0.125, 0.375, 0.2047], ["Si", 0.375, 0.125, 0.2047], ["Si", 0.125, 0.875, 0.2047], ["Si", 0.375, 0.625, 0.2047], ["Si", 0.625, 0.375, 0.2047], ["Si", 0.875, 0.125, 0.2047], ["Si", 0.625, 0.875, 0.2047], ["Si", 0.875, 0.625, 0.2047], ["Si", 0.0, 0.25, 0.1637], ["Si", 0.25, 0.0, 0.1637], ["Si", 0.0, 0.75, 0.1637], ["Si", 0.25, 0.5, 0.1637], ["Si", 0.5, 0.25, 0.1637], ["Si", 0.75, 0.0, 0.1637], ["Si", 0.5, 0.75, 0.1637], ["Si", 0.75, 0.5, 0.1637], ["Si", 0.125, 0.125, 0.1228], ["Si", 0.375, 0.375, 0.1228], ["Si", 0.125, 0.625, 0.1228], ["Si", 0.375, 0.875, 0.1228], ["Si", 0.625, 0.125, 0.1228], ["Si", 0.875, 0.375, 0.1228], ["Si", 0.625, 0.625, 0.1228], ["Si", 0.875, 0.875, 0.1228], ["Si", 0.0021, 0.9963, 0.0837], ["Si", 0.2496, 0.251, 0.0821], ["Si", 0.996, 0.5045, 0.0792], ["Si", 0.2523, 0.7458, 0.0825], ["Si", 0.5017, 0.9998, 0.0799], ["Si", 0.7447, 0.2495, 0.0804], ["Si", 0.5048, 0.4924, 0.0826], ["Si", 0.7515, 0.7456, 0.0807], ["Si", 0.1226, 0.3744, 0.0408], ["Si", 0.374, 0.1277, 0.0404], ["Si", 0.1265, 0.871, 0.0433], ["Si", 0.3748, 0.6142, 0.0442], ["Si", 0.6189, 0.3673, 0.0372], ["Si", 0.8904, 0.1349, 0.0455], ["Si", 0.6204, 0.8626, 0.04], ["Si", 0.8695, 0.625, 0.0343], ["Si", 0.0267, 0.2242, 0.9999], ["Si", 0.2285, 0.0152, 0.0045], ["Si", 0.9718, 0.7951, 0.0011], ["Si", 0.2656, 0.4858, 0.0013], ["Si", 0.4635, 0.2722, 0.9957], ["Si", 0.738, 0.9197, 0.9841], ["Si", 0.515, 0.7101, 0.0026], ["Si", 0.7208, 0.5047, 0.9943], ["Ge", 0.7661, 0.9261, 0.5421], ["Ge", 0.046, 0.6252, 0.8048], ["O", 0.6134, 0.6069, 0.9875], ["O", 0.0764, 0.0193, 0.8097], ["Ge", 0.1795, 0.4758, 0.8699], ["Ge", 0.4794, 0.4191, 0.6447], ["O", 0.02, 0.6093, 0.5226], ["O", 0.9813, 0.2307, 0.7844], ["O", 0.6923, 0.7592, 0.8019], ["Ge", 0.9599, 0.1645, 0.5433], ["O", 0.1704, 0.7234, 0.818], ["O", 0.4905, 0.4694, 0.5427], ["O", 0.2724, 0.8234, 0.6002], ["O", 0.1261, 0.8589, 0.5297], ["O", 0.8127, 0.6149, 0.9067], ["O", 0.385, 0.8651, 0.523], ["Ge", 0.578, 0.0883, 0.9276], ["Ge", 0.1454, 0.9311, 0.4813], ["O", 0.6012, 0.419, 0.679], ["O", 0.5104, 0.6652, 0.4898], ["O", 0.5041, 0.1336, 0.4484], ["O", 0.2576, 0.7678, 0.9067], ["O", 0.9714, 0.0098, 0.6394], ["Ge", 0.135, 0.6778, 0.9326], ["Ge", 0.2048, 0.139, 0.6831], ["O", 0.5005, 0.3042, 0.6071], ["Ge", 0.4353, 0.9638, 0.8564], ["Ge", 0.0792, 0.9055, 0.6595], ["O", 0.6955, 0.7317, 0.6352], ["O", 0.8689, 0.3791, 0.4149], ["O", 0.7418, 0.8111, 0.9509], ["O", 0.0944, 0.1464, 0.7214], ["O", 0.5414, 0.0266, 0.8237], ["Ge", 0.4301, 0.5905, 0.5708], ["Ge", 0.2595, 0.7956, 0.5489], ["O", 0.1751, 0.3511, 0.8996], ["O", 0.6827, 0.4372, 0.8633], ["O", 0.1783, 0.2591, 0.4527], ["N", 0.8845, 0.5837, 0.6724], ["O", 0.4123, 0.8059, 0.8423], ["N", 0.2773, 0.6287, 0.5509], ["Ge", 0.481, 0.3117, 0.5546], ["Ge", 0.1319, 0.5428, 0.552], ["O", 0.6843, 0.6717, 0.4337], ["Ge", 0.2878, 0.7145, 0.8541], ["O", 0.0891, 0.5966, 0.89], ["O", 0.8528, 0.053, 0.5289], ["O", 0.3372, 0.1958, 0.7071], ["O", 0.2703, 0.9482, 0.9643], ["Al", 0.0281, 0.279, 0.9079], ["O", 0.8355, 0.8781, 0.4108], ["O", 0.7495, 0.4289, 0.9533], ["Ge", 0.3342, 0.3546, 0.7197], ["Ge", 0.1171, 0.3218, 0.7877], ["O", 0.6756, 0.9393, 0.5838], ["O", 0.9115, 0.2222, 0.5905], ["Ge", 0.5925, 0.4837, 0.7296], ["O", 0.5939, 0.2481, 0.5222], ["O", 0.5316, 0.727, 0.5685], ["O", 0.2053, 0.5765, 0.9665], ["O", 0.7555, 0.5698, 0.5097], ["Ge", 0.6358, 0.5733, 0.4742], ["O", 0.7304, 0.2181, 0.4491], ["O", 0.4561, 0.5624, 0.6213], ["O", 0.484, 0.9052, 0.6376], ["N", 0.6202, 0.6471, 0.7172], ["O", 0.4484, 0.7611, 0.9635], ["Ge", 0.7129, 0.9884, 0.7049], ["Ge", 0.6614, 0.7756, 0.7517], ["O", 0.6882, 0.0465, 0.9646], ["O", 0.0493, 0.7705, 0.6322], ["O", 0.1602, 0.4048, 0.5269], ["O", 0.5028, 0.2088, 0.9534], ["Ge", 0.9488, 0.7987, 0.7392], ["N", 0.5682, 0.4315, 0.455], ["O", 0.2134, 0.2427, 0.8203], ["Ge", 0.9784, 0.1729, 0.6357], ["N", 0.2295, 0.9846, 0.6624], ["O", 0.0573, 0.8779, 0.7113], ["O", 0.349, 0.0627, 0.5837], ["O", 0.7036, 0.4535, 0.7646], ["O", 0.2834, 0.0173, 0.856], ["O", 0.8837, 0.9226, 0.9993], ["O", 0.6546, 0.2518, 0.8063], ["Ge", 0.0845, 0.3532, 0.4835], ["N", 0.7983, 0.8108, 0.715], ["O", 0.9206, 0.3774, 0.8873], ["O", 0.1286, 0.119, 0.9918], ["Ge", 0.758, 0.3856, 0.8138], ["Ge", 0.1568, 0.1074, 0.8452], ["Al", 0.8313, 0.788, 0.8269], ["Ge", 0.7901, 0.4577, 0.9013], ["O", 0.3173, 0.5553, 0.8596], ["O", 0.8885, 0.2299, 0.6755], ["O", 0.047, 0.4784, 0.4519], ["O", 0.653, 0.887, 0.5039], ["O", 0.9614, 0.3852, 0.7351], ["O", 0.9597, 0.2704, 0.5032], ["N", 0.0027, 0.7615, 0.9502], ["O", 0.0607, 0.5256, 0.5989], ["Ge", 0.5276, 0.7985, 0.5182], ["Ge", 0.7479, 0.6792, 0.6804], ["O", 0.3639, 0.3826, 0.9843], ["O", 0.8616, 0.0856, 0.744], ["O", 0.0578, 0.1394, 0.8839], ["O", 0.1099, 0.1234, 0.5572], ["O", 0.339, 0.411, 0.6703], ["Ge", 0.0267, 0.6135, 0.6414], ["Ge", 0.9875, 0.5269, 0.7131], ["O", 0.9145, 0.8735, 0.786], ["O", 0.8556, 0.792, 0.5446], ["O", 0.3662, 0.3693, 0.4194], ["O", 0.2577, 0.0457, 0.4948], ["Ge", 0.9486, 0.2203, 0.7252], ["Al", 0.3714, 0.8671, 0.9361], ["Ge", 0.3405, 0.9521, 0.6225], ["O", 0.1998, 0.3856, 0.7476], ["O", 0.6612, 0.1546, 0.8884], ["Ge", 0.9272, 0.0504, 0.7932], ["O", 0.9832, 0.2753, 0.9579], ["O", 0.1022, 0.4674, 0.8185], ["O", 0.8507, 0.8493, 0.8749], ["O", 0.3929, 0.9095, 0.4255], ["Ge", 0.882, 0.674, 0.5107], ["O", 0.6015, 0.922, 0.7396], ["O", 0.4489, 0.4267, 0.7474], ["Ge", 0.5898, 0.2618, 0.4696], ["Ge", 0.6652, 0.125, 0.8364], ["O", 0.2144, 0.796, 0.4578], ["O", 0.1151, 0.5439, 0.68], ["Ge", 0.8582, 0.7604, 0.9176], ["O", 0.9076, 0.7173, 0.4611], ["Al", 0.5966, 0.8281, 0.6108], ["O", 0.3447, 0.2538, 0.5349], ["N", 0.479, 0.9673, 0.9088], ["N", 0.0064, 0.6444, 0.752], ["Ge", 0.2645, 0.1154, 0.542], ["N", 0.0207, 0.9981, 0.4572], ["O", 0.8066, 0.0493, 0.8276], ["O", 0.9143, 0.6509, 0.8302], ["O", 0.132, 0.2235, 0.6437]]}, "definitions": "The barrier for holes is the channel's valence edge less the insulator's, and that for electrons is the insulator's conduction edge less the channel's. By our own rule, the glass's valence edge passes over one filled level for every 20 anions, which in oxides usually puts it 0.2 to 0.7 eV under the highest, and with nitrogen can put it further. Its conduction edge passes over up to as many empty levels that are spread over fewer than ten atoms.", "notes_on_the_results": {"why_null": "Most of this design's stacks have no gap, so charge can cross their interfaces and pin the line-up. The mean barriers are left null, as are those of each stack with no gap."}, "run_times": ["r²SCAN and HSE06 on the channel's crystal in our DFT code (8 atoms): 26 s on 16 vCPUs (Intel Xeon).", "melt, quench and vibrations of the glass with PET-MAD, 6 runs (117 atoms): 1,802 to 2,969 s each on 4 vCPUs (AMD EPYC, Intel Xeon).", "r²SCAN relaxation of the glass in our DFT code, 6 runs (117 atoms): 127 to 879 s each on 16 vCPUs (AMD EPYC, Intel Xeon).", "levels of the glass in our DFT code, once with HSE06 and twice with dielectric-dependent PBE0, 6 runs (117 atoms): 381 to 1,161 s each on 16 vCPUs (AMD EPYC, Intel Xeon).", "melt and quench of the insulator on the channel with PET-MAD, 10 runs (229 atoms): 546 to 2,068 s each on 16 vCPUs (AMD EPYC, Intel Xeon).", "r²SCAN relaxation of the stack in our DFT code, 10 runs (229 atoms): 94 to 533 s each on 16 vCPUs (AMD EPYC, Intel Xeon)."]}